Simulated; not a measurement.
{"formula": "Sm5Si3C", "space_group": "P6_3/mcm", "property": "core-level shift in X-ray photoemission", "of": {"line": "Sm 3d", "reference": "fcc samarium, in space group 225"}, "method": {"name": "r²SCAN without spin–orbit coupling, with a core electron lifted to the Fermi level on one atom in a supercell of 108 atoms, and the valence electrons relaxed (ΔSCF). Our own script subtracts the reference crystal's result", "program": "VASP 6.6.1", "known_error": "We have set no line of Sm against a measurement, and it may miss by more than other elements' did. In our tests on 43 lines of metals it missed the measured shifts by 0.3 eV on average, and Pd's and Pt's in intermetallics were about 0.6 too high."}, "notes": ["The 4f shell of Sm is frozen as in the trivalent ion, so it neither screens a hole nor couples to it. A real line is a multiplet, and lies several eV away if the ion has another valence.", "The sites of Sm are numbered as the structure lists them, and a value without a site is the mean over its atoms.", "A positive shift is a higher binding energy than the reference's. The initial-state part is from the level's depth in the ground state, and the screening part is positive where the hole is screened less well than in the reference. Satellites, vibrations and surfaces are left out.", "The level's depth is from the crystal's own cell, and the screening part from two runs of the supercell with the same settings, with the hole and without. There the hole's atom is a species of its own, and the others may have softer PAW files.", "The reference was calculated at its structure as relaxed in r²SCAN.", "The remaining notes are on the crystal's structure and ground state.", "Sm is calculated as trivalent, with its 4f electrons held in the core, so their moment and levels are left out. Its PAW file is pslibrary's, regenerated with an added f projector that was set by agreement with VASP."], "structure": {"cell": {"a": 8.644, "c": 6.661}, "sites": [["Sm", "4d", "1/3", "2/3", 0], ["Sm", "6g", 0.2223, 0, 0.25], ["Si", "6g", 0.5883, 0, 0.25], ["C", "2b", 0, 0, 0]], "relaxed_in": "r²SCAN", "starting_structure": "a calculated one from the Materials Project"}, "values": {"binding_energy_shift_eV": -0.16, "initial_state_part_eV": -0.62, "screening_part_eV": 0.45, "binding_energy_shift_by_site_eV": {"Sm1": 0.01, "Sm2": -0.28}, "initial_state_part_by_site_eV": {"Sm1": -0.28, "Sm2": -0.84}, "screening_part_by_site_eV": {"Sm1": 0.29, "Sm2": 0.56}, "counted_from": "the Fermi level", "reference_counted_from": "the Fermi level"}, "ground_state": {"method": "r²SCAN", "program": "our DFT code", "energy_above_hull_meV_per_atom": 65, "magnetic_order_without_4f_moments": "none"}, "notes_on_the_results": {"notes": ["Only the shift is given, since we have no measured line of the reference to set a scale."]}, "run_times": {"this_property": ["VASP, r²SCAN ground state with its core levels, 2 runs: 10 s (1 atom, 18×18×18 k-mesh) and 2.9 min (18 atoms, 288 k-points) on 16 vCPUs (AMD EPYC).", "VASP, r²SCAN ΔSCF core-level binding energy from a ground state and a core-hole run, 3 runs (3×3×3 k-mesh): from 3.3 min (27 atoms) to 56 min (108 atoms) on 16 vCPUs (AMD EPYC), summing to 1.8 h.", "Together these used 30 vCPU-hours.", "Its runs, timed or not, include those on its reference."]}}